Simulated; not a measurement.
{"formula": "KPdPS4", "space_group": "P4_2/mnm", "property": "surface energy and band edges", "of": {"face": "(1 0 2)", "termination": "S, with S at 0.78 Å, half a plane of P at 0.88 Å, S at 1.27 Å and K2Pd2S2 at 1.99 Å beneath it as cut"}, "method": {"name": "r²SCAN+rVV10 on a slab", "program": "dft"}, "notes": ["The cut isn't flat, but goes round some atoms.", "The cut breaks 9.3 K–S (3.25 to 3.45 Å) and 2.3 P–S (2.05 Å) bonds per nm², for the two new faces together.", "The slab is bare and stoichiometric. A learned potential (PET-OMat) chose its cut and starting positions, from which r²SCAN+rVV10 relaxed it.", "The remaining notes are on the crystal's structure and ground state.", "A real form can lie above another if it is made at high pressure or temperature. DFT can also misrank two forms, as r²SCAN puts rutile above anatase, and hcp Co above bcc.", "The gap in r²SCAN+rVV10 is typically 20 to 30% too narrow, by our tests."], "caution": "Some of these results are doubtful; see the notes after them.", "structure": {"cell": {"a": 8.573, "c": 10.378}, "sites": [["K", "4d", 0, 0.5, 0.25], ["Pd", "2a", 0, 0, 0], ["Pd", "2b", 0, 0, 0.5], ["P", "4f", 0.2492, 0.2492, 0], ["S", "8i", 0.2288, 0.4873, 0], ["S", "8j", 0.1426, 0.1426, 0.1524]], "relaxed_in": "r²SCAN+rVV10", "starting_structure": "a calculated one from the Materials Project", "slab": {"atoms": 84, "thickness_A": 13.3, "surface_cell": {"a": 8.57, "b": 20.04, "gamma": 90.0}}}, "values": {"surface_energy_J_per_m2": null, "ionisation_energy_eV": null, "electron_affinity_eV": null}, "ground_state": {"method": "r²SCAN+rVV10", "program": "dft", "energy_above_hull_meV_per_atom": 8, "magnetic_order": "none"}, "notes_on_the_results": {"notes": ["More than 3.5 Å below the face, neighbouring atoms move 0.6 Å against each other as the slab relaxes, so it may no longer be a piece of this crystal. So its figures are unreliable, and none is given as a value.", "The remaining notes are on the crystal's structure and ground state.", "The crystal lies 8 meV per atom above another structure of this formula, one from OQMD in space group I4/mcm."], "on_the_method": {"known_error": "None applies, since it gives no value."}}, "run_times": {"this_property": ["The learned potential PET-OMat, first guess at the structure, which DFT may not use (28 atoms): 8 s on 4 vCPUs (AMD EPYC).", "The learned potential PET-OMat, screening and relaxations of candidate slabs, 3 runs (at most 128 atoms): from 80 s (1 face) to 7.3 min (12 faces) on 16 vCPUs, summing to 11 min.", "r²SCAN+rVV10 relaxation in a fixed cell, 12 runs (cell with vacuum): from 11 s (28 atoms, 4 k-points, 5 steps) to 9.0 min (140 atoms, 10 k-points, 6 steps) on 16 vCPUs, summing to 33 min.", "r²SCAN+rVV10 single point, 15 runs: from 16 s (28 atoms, 9 k-points, cell with vacuum) to 10 min (140 atoms, 21 k-points, cell with vacuum) on 16 vCPUs, summing to 34 min.", "r²SCAN+rVV10 single point, 2 runs (28 atoms): 27 s (3×3×3 k-mesh) and 34 s (4 k-points, cell with vacuum) on 4 vCPUs (Intel Xeon).", "r²SCAN+rVV10 single point with band energies, 4 runs (cell with vacuum): from 79 s (56 atoms, 9 k-points, bands at 16 k-points) to 16 min (140 atoms, 21 k-points, bands at 10 k-points) on 16 vCPUs (Intel Xeon), summing to 34 min.", "r²SCAN+rVV10 single point with band energies, 2 runs (28 atoms, bands at 1 k-point): 26 s (8 k-points) and 46 s (3×3×3 k-mesh) on 4 vCPUs (Intel Xeon).", "HSE06 single point with band energies (28 atoms, 3×3×3 k-mesh, bands at 2 k-points): 54 s on 32 vCPUs (Intel Xeon).", "HSE06 single point, 4 runs (cell with vacuum): from 51 s (28 atoms, 4 k-points) to 9.2 min (84 atoms, 4 k-points) on 16 vCPUs, summing to 24 min.", "Together these used 37 vCPU-hours.", "These runs were for 5 cuts of its faces together."]}}